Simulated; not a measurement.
{"formula": "Ag2InGaTe2Se2", "space_group": "C2", "property": "point defect", "of": {"defect": "Se vacancy"}, "method": {"name": "DD-RSH-CAM supercell at one k-point, with the atoms held where r²SCAN+rVV10 left them after a search in PBEsol, and corrected for its size", "program": "VASP 6.6.1, with our DFT code for the band gap and the permittivities, and pydefect 0.10.1 for the correction", "known_error": "Seven anion vacancies' levels were 0.2 eV from measured ones on average."}, "notes": ["Charges from +2 to −2 were calculated, in a supercell of 48 atoms whose images lie 11.6 Å apart. There, at one mean-value k-point, away from Γ, VASP relaxed 13 defect structures with PBEsol, and then, with r²SCAN+rVV10, the best at each charge that the defect held. A relaxation stops, often at its first step in the second functional, once it is predicted to gain under 4 meV more in the first or 8 meV in the second, and that gain is counted. One that runs out of steps may have up to 50 meV left. The size correction (after Kumagai and Oba) uses a static permittivity taken as 11.3 to 11.8 by axis. In our DFT code's perturbation theory with r²SCAN a polar vibration is too near zero in frequency to fix the permittivity, and that vibration is taken as real and very soft.", "Only the nearest neighbours are listed, so longer bonds may be left out.", "The remaining notes are on the crystal's structure and ground state.", "r²SCAN+rVV10 puts Cu's and Ag's filled d levels too high, so such a compound's gap is typically 0.6 to 1.1 eV too narrow, and can close.", "With spin–orbit coupling a gap in r²SCAN+rVV10 is usually too narrow, so it needn't be nearer the real one than the gap without."], "structure": {"cell": {"a": 8.83, "b": 11.851, "c": 6.151, "beta": 134.28}, "sites": [["Ag", "2a", 0, 0, 0], ["Ag", "2b", 0, 0.7795, 0.5], ["In", "2a", 0, 0.5123, 0], ["Ga", "2b", 0, 0.2735, 0.5], ["Te", "4c", 0.2356, 0.1477, 0.4864], ["Se", "4c", 0.225, 0.3864, 0.9617]], "relaxed_in": "r²SCAN+rVV10", "starting_structure": "a calculated one from the Materials Project"}, "values": {"host_band_gap_eV": 1.47, "stable_charges": [2, 0], "transition_levels": [{"charges": "+2/0", "above_valence_band_eV": 0.51, "below_conduction_band_eV": 0.96}]}, "ground_state": {"method": "r²SCAN+rVV10", "program": "our DFT code", "energy_above_hull_meV_per_atom": 24, "magnetic_order": "none"}, "notes_on_the_results": {"notes": ["VASP then ran DD-RSH-CAM on five of the defect's structures and on the perfect cell, with the atoms held. Those are the states that were stable in r²SCAN or might become so, and the hybrid hasn't tested any other charge. The valence-band top is the perfect cell's highest level, moved by r²SCAN's step from its k-point to the true top, and the gap of 1.5 eV is DD-RSH-CAM's by our DFT code. These values leave out spin–orbit coupling, which narrows the ground state's gap by 0.14 eV. DD-RSH-CAM's share of exact exchange falls from 100% at short range to 11% at long range, which is the inverse of the crystal's electronic permittivity, and is half way between at 0.4 Å.", "As the Fermi level rises through the gap, the defect's charge goes from +2 to 0. (+2/0) lies 0.51 eV above the valence-band top and 0.96 eV below the conduction-band bottom. It takes more than one electron at once (negative U), and there the charge +1 lies 0.87 eV higher. No negative state was found to be stable in the gap (though the crossing (0/−2) lies only 0.01 eV inside the conduction band).", "Counting from the valence-band top, the study from r²SCAN+rVV10's energies, in HSE06's gap of 1.1 eV, has (+2/0) at 0.27 eV; (0/−1) at 1.01 eV. That puts (+2/0) 0.88 eV and (0/−1) 0.14 eV below HSE06's conduction-band bottom.", "At a charge of +2, one In atom nearby moves 1.0 Å away from the site, and then has 1 Se at 2.55 Å and 2 Te at 2.70 to 2.74 Å. At a charge of 0, its nearest Ga (at first 2.43 Å away) moves about 0.35 Å inwards, its nearest In (at first 2.62 Å away) moves about 0.65 Å inwards, and its 2 nearest Ag (at first 2.64 to 2.69 Å away) move about 0.75 Å outwards."]}, "run_times": {"this_property": ["Our DFT code, r²SCAN DFPT permittivity and Born charges with their ground state (8 atoms, 180 k-points, further k-points of its own for the field's response): 3.7 min on 16 vCPUs (AMD EPYC).", "Our DFT code, RPA@r²SCAN dielectric matrix at one q-point with its ground state (8 atoms, 4 k-points, 961 empty bands, 150 eV screening cutoff): 23 s on 16 vCPUs (AMD EPYC).", "Our DFT code, DD-RSH-CAM single point (8 atoms, 75 k-points): 3.1 min on 16 vCPUs (AMD EPYC).", "Our DFT code, DD-RSH-CAM's screened stand-in single point with band energies (8 atoms, 75 k-points, bands at 3 k-points): 5.3 min on 16 vCPUs (Intel Xeon).", "Our DFT code, r²SCAN single point, 2 runs (8 atoms): 18 s (45 k-points) and 33 s (180 k-points) on 4 vCPUs (Intel Xeon).", "Our DFT code, r²SCAN single point with band energies (8 atoms, 96 k-points, bands at 171 k-points): 15 s on 16 vCPUs (AMD EPYC).", "Our DFT code, r²SCAN single point with band energies, 2 runs (8 atoms): 10 s (75 k-points, bands at 4 k-points) and 40 s (96 k-points, bands at 5 k-points) on 4 vCPUs.", "Our DFT code, HSE06 single point with band energies (8 atoms, 75 k-points, bands at 3 k-points): 2.8 min on 16 vCPUs (Intel Xeon).", "Our DFT code, HSE06 single point (8 atoms, 75 k-points): 2.0 min on 16 vCPUs (Intel Xeon).", "Our DFT code, r²SCAN DFPT Γ-point phonons, permittivity and Born charges with their ground state (8 atoms, 180 k-points, further k-points of its own for the field's response): 4.3 min on 16 vCPUs (AMD EPYC).", "pydefect, finite-size charge corrections, 19 runs: 2 s each on 4 vCPUs (Intel Xeon), summing to 38 s.", "Its runs, timed or not, include those on the perfect crystal, and the semilocal search for the defect's structures."]}}